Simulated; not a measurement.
{"formula": "NaCuPaSe3", "space_group": "Cmcm", "property": "magnetic ground state among collinear orders", "method": {"name": "r²SCAN", "program": "dft", "known_error": "On compounds of Ce, Yb and the actinides in our tests, it told rightly whether a magnet has a net moment or is an antiferromagnet in 29 of 41, and gave moments to 30 of 43 that have no magnetic order. Its competing phases and elements may have used any of our builds. Put on one zero, their energies agreed within 0.13 meV per atom in nine of ten, but about one magnetic run in fifty ended in another state."}, "notes": ["The moments are spins alone, and a site's is that within a sphere whose radius is about 0.4 of its atom's shortest bond.", "The values with spin–orbit coupling rest on a further run, with no atom moved and the spins started along c. All the others leave it out.", "Few compounds of Pa have been made, so a missing competing phase is likelier than usual.", "A partly filled 5f shell has several states in r²SCAN, and a calculation can end in one that is up to 0.1 eV per atom above the lowest, with another gap and another ranking of the magnetic orders.", "The moments on protactinium are the spins alone, without the orbital moment, which opposes the spin and is usually as large or larger. The real moments on protactinium, and their order, may be quite different, or they may vanish.", "The fillings of the 5f orbitals in these states weren't compared, so some of the difference between them may not be a coupling of the spins.", "r²SCAN puts the filled 5f levels of protactinium too high and the empty ones too low, so the real gap may be much wider than r²SCAN's.", "With spin–orbit coupling a gap in r²SCAN is usually too narrow, so it needn't be nearer the real one than the gap without."], "caution": "Some of these results are doubtful; see the notes after them.", "values": {"magnetic_order": "antiferromagnetic", "kind_of_order_is_decided_in_this_method": true, "net_moment_μB_per_formula_unit": 0.0, "site_moments_μB": {"Pa": [0.98, -0.98]}, "with_spin_orbit": {"sizes_of_spin_moments_μB": {"Pa": 0.89}}, "without_it_on_the_same_k_points": {"sizes_of_spin_moments_μB": {"Pa": 0.98}}, "list_of_orders": [{"order": "the ground state's order (spins opposed in all of the Pa–Pa pairs at 3.99 Å, all at 5.38 Å and half at 7.11 Å)", "energy_meV_per_magnetic_atom": -48}, {"order": "spins opposed in all of the Pa–Pa pairs at 3.99 Å, half at 5.38 Å and half at 7.11 Å", "energy_meV_per_magnetic_atom": -47}, {"order": "spins opposed in all of the Pa–Pa pairs at 3.99 Å, none at 5.38 Å and half at 7.11 Å", "energy_meV_per_magnetic_atom": -46}, {"order": "spins opposed in none of the Pa–Pa pairs at 3.99 Å, none at 5.38 Å and all at 7.11 Å", "energy_meV_per_magnetic_atom": -1.6}, {"order": "parallel spins", "energy_meV_per_magnetic_atom": 0}]}, "structure": {"cell": {"a": 4.101, "b": 13.461, "c": 10.784}, "sites": [["Na", "4c", 0, 0.2463, 0.25], ["Cu", "4c", 0, 0.5258, 0.25], ["Pa", "4a", 0, 0, 0], ["Se", "4c", 0, 0.9198, 0.25], ["Se", "8f", 0, 0.3633, 0.5726]], "relaxed_in": "r²SCAN", "starting_structure": "a calculated one from the Open Quantum Materials Database"}, "ground_state": {"method": "r²SCAN", "program": "dft", "energy_above_hull_meV_per_atom": 0}, "notes_on_the_results": {"notes": ["By their coarse meshes of k-points, the list's energies can be several meV off.", "Spins are opposed in all of the Pa–Pa pairs at 4.10 Å and in all at 5.39 Å. The spins form alternating (112) layers, 3.2 Å apart.", "This is the lowest state found from ten collinear starts. The list's distances and energies, per Pa, are from rougher runs with fewer k-points, on the structure relaxed from parallel spins. With the two compared states relaxed and with the full k-points, this state lies 80 meV per Pa below parallel spins. The list leaves out further states, from +0.7 up. In the list, the states at −1.6 and 0 are metals.", "The ground state's band edges weren't searched for again with spin–orbit coupling, so its gap with that may be too wide."]}}